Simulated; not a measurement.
{"step": "Mo((CH3)3CN)2(CH3NCH2)(N(CH3)2)* → Mo((CH3)3CN)2(N(CH3)2)* + CH3NCH2*", "face": "β-Mo₂N(001)", "about": "Part of a network of reactions for the thermal atomic layer deposition of Mo2N on itself. The slab was cut from the crystal at rev-vdW-DF2's lattice (a = 4.244, c = 7.987 Å), and is 10.3 Å thick, with its lowest 67% of atoms held and Mo and N outermost. In rev-vdW-DF2 it had the lowest surface energy of 12 endings with the film's own formula, of 8 low-index faces that aren't polar, each in its smallest cell. In rev-vdW-DF2's tests of this slab with Cl, CO and an adatom, a finer k-mesh than the energies' moved an energy of adsorption by up to 0.03 eV (1.3%), a wider cell (where the site was the same) by 0.01 eV (0.4%), and more held layers by 0.01 eV (0.6%), where the percentages are of those energies' mean size. In rev-vdW-DF2 3.5% of the bulk crystal's phonon modes are imaginary, down to 125i cm⁻¹, so it may distort, though this slab didn't. By that functional's static energies this ending would take up more N wherever the film is stable, so a lone fragment here binds to a face that would probably be partly covered. Vibrations are taken on a rigid slab, so by the reduced mass the stretch of a bond to one of its N, other than H's, can be a quarter or more too low. The film is taken to be this form of the crystal, though it may grow in another, or be amorphous.", "method": "Plane-wave PAW DFT in our DFT code. rev-vdW-DF2 made the structures and vibrations, from starts that learned potentials proposed, and r²SCAN+rVV10, optB88-vdW and RPBE are single points on those structures. optB88-vdW is close kin to rev-vdW-DF2, so their agreement shows little, and RPBE has no dispersion, so it binds large fragments too weakly. A star marks what is adsorbed. Each fragment is alone in its cell on a clean face, where a film that grows is crowded and rough. Energies are electronic, with no zero-point energy unless they say so. The slab is Mo108N54, with its lowest 108 atoms held, in a cell of 1.62 nm² by 30 Å, with a dipole correction. Its k-mesh is 2×2 shifted for structures and 2×2 shifted for energies, which are extrapolated from a Gaussian smearing of 0.2 eV. Each energy had a search for lower electronic states. rev-vdW-DF2's also tested for a magnet, and the other methods have spin only where it found one. Wavenumbers are with the slab held still, so by the reduced mass the stretch of a bond to one of its atoms is too low, by up to about half where that atom is much the lighter. Reactants and products are each at their lowest found, and apart, from runs that aren't among those timed here. Atoms count as bonded within 1.22 times the sum of their covalent radii plus 0.1 Å, and hollows of different stacking aren't told apart.", "search": "The learned potential PET-MAD began 18 scans and 40 guesses with the bonds half made, and refined the lowest, which it also tried at 24 other places. Another learned potential climbed from 32 copies of the lowest tops. DFT tried 2 of the lowest paths, and a lower one may exist. Moves between sites and conformers are taken to be faster than the step. One calculator jumped between all these structures, which is the likely cause of any warning on its trajectory's energy.", "known_errors": ["Against 15 barriers of small molecules on Ru, Rh, Ir and NiAl, derived from measurements (three are those of functionals that match molecular beams, one of them RPBE), the mean absolute error was 0.41 eV (46% of the mean size) in rev-vdW-DF2, 0.50 (55%) in r²SCAN+rVV10, 0.35 (39%) in optB88-vdW and 0.16 (18%) in RPBE. On average rev-vdW-DF2 put the 7 from the gas 0.56 eV (77%) too low, the 5 splittings on the surface 0.29 eV (31%) too low and the 3 recombinations 0.28 eV (22%) too high. In rev-vdW-DF2, 29 differences between them of over 0.2 eV (0.87 on average) were 58% off, and 86% had the right sign. So rev-vdW-DF2 missed our pass mark (0.2 eV and 25%, with differences under 50% off and 85% right in sign). RPBE met it. Trends between faces are barely tested. No measured case had a halogen, a precursor or a large ligand, or was on Mo or a silicide.", "In all 26 whole reactions that were checked against tabulated enthalpies (of metal halides, carbonyls and RuO₄), all four methods put the way from the gaseous precursor to the film too far uphill, by a mean 1.6 to 1.9 eV a molecule (47% to 57% of the mean size). Their spread doesn't show this error, and how it's shared among the steps is unknown.", "A random 162 steps were searched again on PET-MAD alone, about three times as hard and from another seed. In rev-vdW-DF2 its top was over 0.1 eV lower (about 14% of a typical barrier) in 24, and that much higher in 11. Only 10 of the lower ones were converged saddles that lead to the products, and those were at most 0.5 eV lower.", "As a test of the program alone, VASP made r²SCAN+rVV10 single points on the same structures for 1099 steps of smaller fragments without spin. Its barriers differed from our DFT code's by a mean 0.004 eV (0.6% of their mean size), and by at most 0.03."], "outcome": "On the lowest proposed path DFT found no saddle, and its products relaxed straight back to the reactants. The path may rise further, so the barrier is a lower bound for it. The top is no stationary point: DFT relaxed it with its reacting coordinates held where PET-MAD's path was highest, and with springs on any other bond within the adsorbate that was about to part.", "top_above_the_reactants_eV": {"rev-vdW-DF2": 0.16, "r²SCAN+rVV10": 0.19, "optB88-vdW": 0.16, "RPBE": 0.01, "range": "0.18 eV, 138% of their mean size (0.03 eV without RPBE)"}, "reaction_energy_eV": {"rev-vdW-DF2": -0.69, "r²SCAN+rVV10": -0.57, "optB88-vdW": -0.6, "RPBE": -1.11, "range": "0.54 eV, 73% of their mean size (0.12 eV without RPBE)", "signs": "agree"}, "rates": {"about": "By transition-state theory, at kT/h over the highest in free energy of the top and the two sides, with no tunnelling, diffusion or count of equivalent paths. Where two fragments meet, a constant is per site, and is to be multiplied by both coverages. The adsorbate's atoms vibrate harmonically on a rigid slab, with imaginary modes and those under 50 cm⁻¹ raised to that, which understates the entropy of what is loosely bound.", "°C": [200, 300, 400], "forward": {"rev-vdW-DF2_zero_point_change_to_the_top_eV": -0.05, "rev-vdW-DF2_prefactor_over_the_top_at_300_°C_per_s": "5.0e+12", "log10_rate_constant_per_s": {"rev-vdW-DF2": [11.5, 11.7, 11.9], "r²SCAN+rVV10": [11.1, 11.4, 11.6], "optB88-vdW": [11.5, 11.7, 11.9], "RPBE": [13.0, 13.0, 13.0], "range": [1.9, 1.6, 1.4], "range_without_RPBE": [0.4, 0.3, 0.3]}}, "backward": {"rev-vdW-DF2_zero_point_change_to_the_top_eV": 0.04, "rev-vdW-DF2_prefactor_over_the_top_at_300_°C_per_s": "5.3e+11", "log10_rate_constant_per_s": {"rev-vdW-DF2": [2.4, 4.0, 5.1], "r²SCAN+rVV10": [3.2, 4.6, 5.7], "optB88-vdW": [3.3, 4.7, 5.8], "RPBE": [-0.6, 1.5, 3.0], "range": [3.9, 3.2, 2.8], "range_without_RPBE": [0.9, 0.7, 0.7]}}}, "in_rev-vdW-DF2": {"apart": {"Mo((CH3)3CN)2(CH3NCH2)(N(CH3)2)*": "Mo to 4 Mo; C to 1 Mo; N to 1 Mo (×4)", "Mo((CH3)3CN)2(N(CH3)2)*": "Mo to 4 Mo; N to 1 Mo (×3)", "CH3NCH2*": "C to 2 Mo; H to 1 Mo; N to 2 Mo"}, "along_the_path": {"before": {"eV_against_the_top_on_the_structures_mesh": -0.03, "parting_Mo1–N5_Å": 2.48, "bonded": "Mo to 4 Mo; C to 1 Mo; N to 1 Mo (×4)"}, "top": {"eV_against_the_top_on_the_structures_mesh": 0.0, "parting_Mo1–N5_Å": 2.88, "bonded": "Mo to 4 Mo; C to 1 Mo; N to 1 Mo (×4)"}}, "at_the_top": {"bonds_to_the_slab_Å": {"Mo1–Mo(s)": [2.78, 2.81, 2.83, 2.88], "C2–Mo(s)": [2.24], "N5–Mo(s)": [2.08], "N23–Mo(s)": [2.07], "N37–Mo(s)": [2.08], "N42–Mo(s)": [2.15]}, "own_bonds_Å": {"C2–N5": 1.48, "N5–C6": 1.44, "C6–H7": 1.14, "C10–C14": 1.54, "C14–C15": 1.54, "C14–C19": 1.54, "Mo1–N23": 1.94, "C14–N23": 1.47, "C24–C28": 1.55, "C28–C29": 1.54, "C28–C33": 1.54, "Mo1–N37": 1.97, "C28–N37": 1.48, "Mo1–N42": 2.18, "C38–N42": 1.47, "N42–C43": 1.47}, "bader_charge_e": -1.73, "bader_charges_e": {"Mo1": 1.25, "C2": 0.01, "N5": -1.06, "C6": 0.34, "C10": 0.01, "C14": 0.38, "C15": 0.02, "C19": -0.05, "N23": -1.12, "C24": -0.03, "C28": 0.37, "C29": 0.02, "C33": 0.02, "N37": -1.13, "C38": 0.3, "N42": -1.08, "C43": 0.3}, "work_function_eV": {"clean": 4.16, "with_it": 3.27}, "d_band_centre_of_the_bonded_atoms_when_clean_eV": -0.3, "largest_move_of_a_slab_atom_Å": 0.22, "wavenumbers_cm-1": "55 72 79 87 97 110 114 133 146 162 170 176 180 185 200 203 216 223 234 252 259 261 271 276 283 290 295 305 311 326 328 347 363 367 378 381 399 405 416 475 494 505 510 514 519 527 563 583 599 763 770 852 867 872 883 889 921 924 931 945 977 979 987 996 1004 1004 1006 1057 1068 1077 1112 1118 1125 1138 1150 1166 1173 1177 1184 1191 1194 1274 1286 1317 1327 1339 1350 1352 1365 1389 1391 1392 1403 1404 1410 1415 1419 1421 1426 1430 1434 1435 1437 1439 1442 1451 1462 1474 1494 2472 2739 2745 2821 2831 2837 2855 2887 2888 2889 2891 2917 2922 2929 2953 2961 2967 2969 2978 2988 2992 3012 3014 3026 3038 3054 3104 3109 3141", "structure_Å": "Mo1 0.00 0.00 1.75; C2 1.23 -3.87 1.76; H3 2.03 -3.59 2.47; H4 0.82 -4.83 2.15; N5 0.14 -2.87 1.71; C6 -1.02 -3.38 2.38; H7 -1.44 -4.30 1.85; H8 -0.80 -3.74 3.40; H9 -1.81 -2.63 2.41; C10 2.09 -1.09 4.15; H11 1.40 -0.30 4.51; H12 2.75 -1.36 4.98; H13 1.50 -1.97 3.86; C14 2.89 -0.56 2.94; C15 3.74 0.65 3.39; H16 4.23 1.12 2.52; H17 3.14 1.40 3.91; H18 4.53 0.31 4.08; C19 3.88 -1.63 2.45; H20 4.59 -1.14 1.74; H21 4.50 -2.02 3.28; H22 3.37 -2.50 2.00; N23 1.93 -0.18 1.90; C24 -4.00 -1.45 2.61; H25 -3.54 -2.41 2.35; H26 -4.70 -1.63 3.44; H27 -4.62 -1.07 1.76; C28 -2.99 -0.33 2.98; C29 -3.85 0.93 3.18; H30 -3.29 1.75 3.65; H31 -4.25 1.28 2.21; H32 -4.71 0.70 3.83; C33 -2.30 -0.66 4.32; H34 -1.72 -1.60 4.26; H35 -3.04 -0.76 5.13; H36 -1.61 0.16 4.58; N37 -1.95 -0.15 1.94; C38 1.20 2.77 2.61; H39 1.20 3.86 2.42; H40 1.17 2.62 3.71; H41 2.12 2.33 2.22; N42 0.02 2.17 1.98; C43 -1.14 2.83 2.60; H44 -1.07 3.92 2.44; H45 -2.07 2.46 2.17; H46 -1.15 2.65 3.69; Mo(s) -2.10 -0.03 -0.13; Mo(s) 2.06 -0.05 -0.17; Mo(s) -0.04 -2.11 -0.21; Mo(s) 0.00 2.01 -0.17; Mo(s) 2.01 -4.22 -0.31"}}, "notes": ["Whatever has over nine atoms other than H is in a wider cell than the rest. Each energy is taken against its own cell's clean slab."], "doubts": ["Some of these results are doubtful; see the notes after them."], "notes_on_the_results": {"doubts": ["Mo((CH3)3CN)2(CH3NCH2)(N(CH3)2)* had the program's warning on its electronic state: density in vacuum.", "Mo((CH3)3CN)2(N(CH3)2)* had the program's warning on its electronic state: density in vacuum."]}, "run_times": ["a search for a fragment's poses with the learned potential PET-MAD (208 atoms): 3,334 s on 16 vCPUs (Intel Xeon).", "a search for a step's saddles with the learned potential PET-MAD (208 atoms): 2,515 s on 16 vCPUs (AMD EPYC).", "rev-vdW-DF2 search for a saddle and its ends in our DFT code, with the learned potential PET-MAD choosing the steps (208 atoms): 2,373 s on 16 vCPUs (AMD EPYC).", "rev-vdW-DF2 relaxation of a slab in our DFT code (162 atoms): 446 s on 16 vCPUs (Intel Xeon).", "rev-vdW-DF2 single point on a slab in our DFT code, with a search for lower electronic states, 3 runs (162 to 208 atoms): 199 to 856 s each on 16 vCPUs (AMD EPYC, Intel Xeon).", "r²SCAN+rVV10 single point on a slab in our DFT code, with a search for lower electronic states, 2 runs (162 to 208 atoms): 306 to 519 s each on 16 vCPUs (AMD EPYC, Intel Xeon).", "optB88-vdW single point on a slab in our DFT code, with a search for lower electronic states, 2 runs (162 to 208 atoms): 121 to 131 s each on 16 vCPUs (AMD EPYC).", "RPBE single point on a slab in our DFT code, with a search for lower electronic states, 2 runs (162 to 208 atoms): 101 to 352 s each on 16 vCPUs (Intel Xeon).", "searches for saddles and their ends with a learned potential, and not DFT (208 atoms): 44 s on one shared H100.", "rev-vdW-DF2 force constants of an adsorbate by finite differences in our DFT code, 8 runs (208 atoms): 1,920 to 7,332 s each on 16 vCPUs (AMD EPYC, Intel Xeon)."]}